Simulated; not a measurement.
{"formula": "Sn2SeS", "space_group": "Pmc2_1", "property": "relaxed structure and formation energy", "method": {"name": "r²SCAN+rVV10", "program": "dft", "known_error": "On layered crystals in our tests, it missed measured formation enthalpies by 0.08 eV per atom and volumes by 1.9% on average. Its competing phases and elements may have used any of our builds. Put on one zero, their energies agreed within 0.13 meV per atom in nine of ten, but about one magnetic run in fifty ended in another state."}, "notes": ["A learned potential took the relaxation's first steps, and DFT finished it. No distortion of lower symmetry was looked for, except any that an order of spins or orbitals brings, so the crystal may be unstable against one.", "The values with spin–orbit coupling rest on a further run, with no atom moved. All the others leave it out.", "The hull is built from a list of measured and predicted phases of these elements, in the same method. Most of those were relaxed by a learned potential and then loosely by DFT, which in a few left the potential's cell as it was.", "A label such as Sn1 counts that element's sites, in the structure's order.", "The formation energy is relative to grey Sn, trigonal Se and orthorhombic S₈.", "Our list of phases has no other structure of this formula, so none was compared.", "The relaxed crystal is itself among the listed phases, one from the Materials Project."], "caution": "Some of these results are doubtful; see the notes after them.", "values": {"formation_energy_eV_per_atom": -0.495, "energy_above_hull_meV_per_atom": 5, "cohesive_energy_eV_per_atom": 3.67, "band_gap_eV": 0.74, "gap_is_direct": false, "least_direct_gap_eV": 1.18, "density_g_per_cm3": 5.57, "volume_Å3_per_atom": 25.95, "magnetic_order": "none", "formation_energy_with_spin_orbit_eV_per_atom": -0.485, "band_gap_with_spin_orbit_eV": 0.71, "least_direct_gap_with_spin_orbit_eV": 1.12, "dimensions_of_bonding": 2, "is_polar": true, "nearest_neighbours_Å": {"Sn–S": 2.62, "Sn–Se": 2.75}, "neighbours": {"Sn1": "2 S at 2.66 Å and 2 Se at 2.78 and 3.34 Å [SnS₂Se₂, all to one side, with angles of 81, 89, 99 and 164°]", "Sn2": "1 S at 2.62 Å and 4 Se (2 at 2.75 and 2 at 3.37 Å) [SnSSe₂ trigonal pyramid]", "Se": "6 Sn (3 at 2.75 to 2.78 and 3 at 3.34 to 3.37 Å)", "S": "3 Sn (1 at 2.62 and 2 at 2.66 Å)"}, "shortest_distances_of_other_pairs_Å": {"Sn–Sn": 3.54}, "lowest_mixture_of_other_formulas": [{"formula": "SnS", "space_group": "Pnma", "share_of_atoms": 0.5, "formation_energy_eV_per_atom": -0.522, "structure_is_from": "the Materials Project"}, {"formula": "SnSe", "space_group": "Pnma", "share_of_atoms": 0.5, "formation_energy_eV_per_atom": -0.478, "structure_is_from": "the Materials Project"}], "energy_above_that_mixture_meV_per_atom": 5}, "structure": {"cell": {"a": 4.034, "b": 4.538, "c": 11.339}, "sites": [["Sn", "2a", 0, 0.1071, 0], ["Sn", "2b", 0.5, 0.3547, 0.2362], ["Se", "2a", 0, 0.2367, 0.7602], ["S", "2b", 0.5, 0.2631, 0.4642]], "relaxed_in": "r²SCAN+rVV10", "before_relaxation": {"source": "a calculated one from the Materials Project", "space_group": "Pmc2_1", "cell": {"a": 4.039, "b": 4.652, "c": 11.49}, "sites": [["Sn", "2a", 0, 0.1054, 0], ["Sn", "2b", 0.5, 0.3586, 0.2404], ["Se", "2a", 0, 0.2432, 0.7647], ["S", "2b", 0.5, 0.2555, 0.4647]]}}, "notes_on_the_results": {"notes": ["Through its 2 Se and 2 S, Sn1 shares edges with 2 Sn, and corners with 10 Sn (Sn–Se/S–Sn 64 to 140°). Through its 4 Se and 1 S, Sn2 shares edges with 6 Sn, and corners with 10 Sn (Sn–Se–Sn 64 to 165°).", "The strongest bonds, judged by their lengths, form layers, and the shortest contact between those is Sn–Se at 3.34 Å.", "No moments survive from a start with parallel spins.", "The band gap is indirect, from the zone-boundary point k = (0, 0.5, 0) to a point near k = (0.32, 0, 0). The least direct gap lies at a point near k = (0.31, 0, 0). Here k is in the reciprocal axes of the conventional cell.", "At its size, the gap in r²SCAN+rVV10 is typically 20 to 40% too narrow, by our tests, and can be under half the real one."]}, "run_times": {"relaxation_and_ground_state": ["The learned potential PET-MAD, first guess at the structure, which DFT may not use (8 atoms): 12 s on 4 vCPUs (Intel Xeon).", "r²SCAN+rVV10 single point, 2 runs (8 atoms): 4 s (60 k-points) and 13 s (48 k-points, spin-polarised) on 4 vCPUs.", "r²SCAN+rVV10 relaxation, 2 runs (8 atoms): 39 s (80 k-points, 10 steps) and 46 s (192 k-points, 6 steps) on 4 vCPUs (Intel Xeon 6975P-C).", "r²SCAN+rVV10 single point with band energies, 3 runs (8 atoms, 100 k-points): from 11 s (bands at 22 k-points) to 22 s (bands at 125 k-points) on 4 vCPUs (Intel Xeon), summing to 49 s.", "r²SCAN+rVV10+SOC single point with band energies (8 atoms, 60 k-points, bands at 13 k-points): 26 s on 4 vCPUs (Intel Xeon 6975P-C).", "Together these used 13 vCPU-minutes."]}}